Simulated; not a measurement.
{"material": "amorphous La₅₁Al₃₄Zr₁₅ oxynitride with 16% N", "nominal_atomic_percent": {"Al": 13.83, "La": 20.75, "N": 9.49, "O": 49.83, "Zr": 6.1}, "how_its_cells_were_made": "The learned potential PET-MAD-S 1.6 cooled 6 melts of about 98 atoms (starting temperature 3600 to 4300 K) at 79 to 95 K/ps, with its pressure corrected to DFT's, to 45% of their starting temperature, and then to 300 K in a few ps. VASP, in r²SCAN+rVV10 without spin, then relaxed each glass's atoms and volume at 0 K. Springs kept the hot anions from pairing. So fast a quench leaves more disorder than a real glass has, and the composition may really crystallise or unmix.", "cell": "Number 2 of 6. One cell's values scatter about the glass's.", "atoms_in_the_cell": {"Al": 15, "La": 21, "N": 10, "O": 51, "Zr": 6}, "structure": {"method": "A learned potential's quench, last relaxed in r²SCAN+rVV10 by our DFT code.", "cubic_cell_side_angstrom": 11.522, "positions_angstrom": {"Al": [[4.94, 8.0, 4.15], [7.07, 6.86, 6.18], [1.24, 11.26, 3.96], [7.83, 10.54, 1.17], [2.43, 6.48, 9.23], [9.24, 1.91, 0.08], [0.64, 7.27, 6.75], [2.03, 3.85, 7.84], [3.83, 10.7, 3.32], [2.43, 3.9, 1.97], [9.38, 7.49, 8.13], [6.82, 7.87, 0.62], [4.19, 6.25, 1.72], [0.53, 8.81, 9.41], [7.24, 11.22, 4.58]], "La": [[3.94, 5.26, 5.66], [8.16, 4.32, 9.61], [10.3, 4.85, 6.5], [1.22, 2.98, 4.5], [5.74, 7.09, 9.12], [5.18, 0.13, 9.39], [9.37, 8.76, 3.29], [8.16, 1.37, 7.49], [3.1, 9.56, 6.88], [10.75, 10.08, 6.49], [9.31, 11.02, 9.9], [6.65, 1.85, 2.05], [3.61, 9.11, 0.43], [9.85, 1.07, 3.75], [0.24, 10.74, 1.07], [1.49, 7.14, 3.86], [4.57, 1.47, 5.93], [9.96, 4.62, 2.16], [0.44, 3.36, 10.73], [1.19, 0.97, 7.93], [4.08, 3.77, 10.53]], "N": [[4.97, 6.31, 3.36], [7.4, 10.91, 8.59], [7.74, 7.9, 7.5], [0.74, 8.55, 11.24], [7.88, 11.0, 2.93], [9.44, 9.55, 0.85], [1.67, 5.43, 10.49], [10.18, 8.72, 9.25], [2.34, 10.84, 2.18], [5.5, 3.57, 5.18]], "O": [[7.48, 4.17, 2.99], [5.07, 1.97, 0.31], [0.47, 1.15, 3.08], [3.67, 7.79, 5.33], [5.98, 4.89, 9.92], [9.57, 5.81, 8.63], [6.65, 7.89, 4.75], [7.93, 0.56, 0.26], [2.28, 4.9, 3.59], [0.28, 3.54, 7.76], [2.63, 7.15, 1.65], [2.34, 2.73, 9.19], [1.08, 8.65, 5.79], [3.5, 11.26, 11.16], [10.81, 6.93, 3.19], [3.42, 0.22, 7.67], [2.86, 2.44, 2.91], [11.25, 10.17, 3.59], [9.63, 3.7, 11.47], [4.56, 9.18, 2.96], [1.05, 5.79, 5.93], [2.67, 3.04, 6.38], [2.9, 11.01, 4.8], [7.78, 7.37, 10.73], [2.28, 2.61, 0.45], [3.81, 4.67, 1.17], [5.14, 9.37, 8.07], [7.8, 7.24, 1.99], [5.83, 10.81, 5.54], [10.42, 7.44, 6.66], [10.5, 6.27, 0.4], [7.52, 1.51, 4.87], [8.52, 10.55, 5.67], [0.74, 4.5, 1.5], [10.33, 0.31, 7.93], [3.58, 7.65, 9.81], [6.48, 9.59, 0.5], [4.83, 0.55, 2.79], [10.81, 1.02, 11.29], [7.99, 5.71, 5.16], [5.68, 6.17, 6.93], [3.05, 5.27, 8.08], [9.12, 2.19, 1.91], [1.08, 10.15, 8.4], [0.54, 0.39, 5.61], [5.24, 7.13, 0.59], [10.32, 3.45, 4.43], [8.3, 3.66, 7.02], [8.66, 2.01, 9.76], [5.83, 1.71, 7.89], [1.25, 7.49, 8.37]], "Zr": [[1.0, 6.53, 0.45], [3.38, 1.1, 1.27], [6.92, 6.09, 3.36], [6.88, 9.73, 7.11], [7.39, 3.59, 5.11], [9.73, 7.92, 11.15]]}}, "density": {"method": "The volume that VASP's r²SCAN+rVV10 gave after the learned potential's quench.", "known_error": "It was 4% from the measured density (root mean square) in 45 oxide glasses and dense films.", "g_per_cm3": 5.24}, "thermal_conductivity": {"method": "Calculated by the harmonic theory of Allen and Feldman, in r²SCAN+rVV10 without spin, by our plane-wave PAW DFT code. That relaxed the cell's atoms again at its volume, to 0.003 eV/Å, and found its force constants by perturbation theory, at 500 eV and Γ. They were interpolated to 4×4×4 wavevectors, with the long-ranged forces of the Born charges. A mode's diffusivity sums its couplings to the others by the heat flux, and we gave that sum's delta function a Gaussian's standard deviation of 1 meV, which is four spacings of the lower half of the modes. The modes have Bose–Einstein statistics, and the structure is frozen at every temperature. Anharmonicity, the long free paths of sound waves, any electrons' heat and a film's interfaces are left out.", "known_error": "It usually reads low, and it failed its check on films. For about 55 bulk oxide glasses at room temperature, it gave a median 0.8 of the measured value, and 0.65 to 1.1 for eight in ten. About a quarter of those were measured as diffusivities, which we multiplied by our own heat capacities. For 19 oxide and nitride films the median was 0.8 too, but that range was 0.5 to 1.6, and it predicted the changes between one laboratory's films no better than assuming none. In–Zn and In–Ga–Zn oxides read 0.45 to 0.75, and no oxide of Hf or Zr could be checked. Other temperatures are nearly unchecked, and the cold values can be much lower still, as Si₃N₄'s was at 100 K.", "at_300_k_w_per_m_k": 0.739, "along_x_y_and_z_at_300_k_w_per_m_k": [0.742, 0.783, 0.694], "by_temperature_w_per_m_k": {"100 K": 0.381, "150 K": 0.522, "200 K": 0.622, "250 K": 0.691, "300 K": 0.739, "400 K": 0.798, "500 K": 0.831, "600 K": 0.85}}, "dielectric_response": {"method": "Perturbation theory in r²SCAN+rVV10 by our DFT code, on a shifted 2×2×2 mesh, with the ions' part from the harmonic modes at Γ. One soft mode can dominate that part in a cell.", "known_error": "These weren't themselves checked against measurements. In 356 oxide cells both constants were a median 2% above those of a method in VASP, whose static constant erred by about 25% against measured oxides. That one was 1.6 to 1.8 times too high for five of nine films with much La or Zr, and only 0.4 to 0.6 of the four highest measured constants, those of Nb₂O₅, SrTa₂O₆, LaLuO₃ and a bismuth borate.", "electronic_dielectric_constant": 4.17, "static_dielectric_constant": 20.0, "mean_born_charges_e": {"Al": 2.64, "La": 4.09, "N": -2.81, "O": -2.4, "Zr": 4.17}}, "run_times": ["r²SCAN+rVV10 relaxation, perturbation theory with a field and Allen–Feldman sums in our DFT code (103 atoms): 617 s on 16 vCPUs (AMD EPYC)."]}